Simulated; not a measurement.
{"title": "The resistivity that dilute Zn adds to CuAl2", "method": "Plane-wave PAW DFT in our DFT code, at 570 eV with a Fermi–Dirac smearing of 0.1 eV. In a small cell of 96 sites, r²SCAN relaxed each defect from one or more shaken starts with no symmetry, and the lowest end was searched for lower electronic and magnetic states in each functional but LAK, which is run without spin, and only where r²SCAN finds no moment. A moment that gains under 0.01 eV is dropped. That form, and up to two within 0.2 eV of it, were then relaxed with their symmetry held in a large cell of 192 sites at the crystal's own lattice, which chose between them. The resistivity is that of a lone defect in the infinite metal, to all orders in the large cell's self-consistent potential (on 3×3×3 k-points), and is averaged over its equivalent sites and orientations. One at.% is one defect for each 100 of the crystal's atoms. PBEsol, RPBE and LAK take the same structure, scaled to their own volume of the crystal. It's the cold, dilute limit, with no phonons, clusters or Kondo effect, and with no spin–orbit coupling unless that is named.", "our tests": "In our r²SCAN tests on about ten symmetric defects in six good metals, a denser mesh or a smearing of 0.04 eV changed the resistivity by at most 2%, and a cell of half the size by at most 4% (or 5% for one very weak scatterer). On 28 impurities' places, about twice as many fresh starts of the same kinds found nothing lower by more than about 0.01 eV, but other kinds of start often did. The functionals' spread is no bound on the error. Where H, B, C, N, O, F, P, S, Cl or Ar stands for a host atom, it was also searched from farther off that site. That found a lower form or pair at about one site in five, as their records say. Other guests had that search only in a few roomy hosts. About 600 of the searched sites also had a wider search in VASP, which led to a still lower form or pair at about 4% of them, so some of the rest probably have one too.", "lab check": "This method passed its lab check on elemental metals. The main method differed from the measured residual resistivities of 67 solutes and vacancies, in 12 elemental metals, by 30% on average, where our limit for passing is 35%. The 6 vacancies were off by a factor of 1.6 on average (5 too high), and the 12 solutes in cobalt by a factor of 1.6 on average (11 too low). The worst was a magnetic solute, too low by a factor of 4.9 in r²SCAN, but within a quarter in three other functionals. The main method differed from 6 less certain values, among them Ru's only two, by a factor of 2.3 on average. We found no measurement for Rh, Ir or a compound.", "host": {"formula": "CuAl2", "structure": "θ phase", "space group": "I4/mcm (140)", "a, b and c in r²SCAN, Å": [6.001, 6.001, 4.8]}, "defects": [{"defect": "Zn on the Cu site", "the added resistivity in the dilute limit, in µΩ·cm per at.%, as a mean over directions": {"r²SCAN": 0.33, "PBEsol": 0.29, "RPBE": 0.271, "LAK": 0.348}, "the methods' range, as % of their mean": 25, "that resistivity along each axis, in r²SCAN": {"a": 0.343, "c": 0.305}, "that resistivity from the small cell, in r²SCAN": {"relaxed": 0.333, "with the host's atoms left on their sites": 0.516}, "the relaxed defect, in r²SCAN": {"nearest atoms' distances from it, Å (and those of their sites in the perfect crystal)": ["2 Cu at 2.38 (2.40)", "8 Al at 2.62 (2.56)"], "largest move of a host atom, Å": 0.07, "swelling of the crystal at a fixed number of sites, Å³, from the stress": 4.5, "Bader charge, e": -1.5, "host atoms' median Bader charges, e": {"Cu": -2.11, "Al": 1.06}}, "search": {"starts": 1}}, {"defect": "Zn on the Al site", "the added resistivity in the dilute limit, in µΩ·cm per at.%, as a mean over directions": {"r²SCAN": 0.798, "PBEsol": 0.71, "RPBE": 0.681, "LAK": 0.827}, "the methods' range, as % of their mean": 19, "that resistivity along each axis, in r²SCAN": {"a": 0.833, "c": 0.727}, "that resistivity from the small cell, in r²SCAN": {"relaxed": 0.803, "with the host's atoms left on their sites": 0.877}, "the relaxed defect, in r²SCAN": {"nearest atoms' distances from it, Å (and those of their sites in the perfect crystal)": ["4 Cu at 2.57 (2.55)", "1 Al at 2.69 (2.71)", "2 Al at 2.82 (2.85)", "4 Al at 3.07 (3.07)", "2 Al at 3.18 (3.18)", "2 Al at 3.20 (3.20)"], "largest move of a host atom, Å": 0.03, "swelling of the crystal at a fixed number of sites, Å³, from the stress": -0.8, "Bader charge, e": -0.07, "host atoms' median Bader charges, e": {"Cu": -2.11, "Al": 1.05}}, "search": {"starts": 1}}], "where it sits": {"about": "Each place's energy over the lowest one's, in eV, with any host atom that it replaces returned to the crystal. Vibrations are left out, and this doesn't say how much dissolves. The energies depend on the host's chemical potentials, and are given at the two outer bounds, where one of its own point defects costs nothing. A compound that forms a second phase first can stop an eV or more short of either. A functional is left out if those defects lack it, or if in it they would form by themselves. A place that is lowest at both bounds is lowest at any composition, and otherwise these don't settle it.", "at the bound that is rich in Cu": {"on the Cu site": {"r²SCAN": 0.75, "PBEsol": 0.74, "RPBE": 0.7}, "on the Al site": {"r²SCAN": 0.0, "PBEsol": 0.0, "RPBE": 0.0}}, "at the bound that is rich in Al": {"on the Cu site": {"r²SCAN": 0.0, "PBEsol": 0.0, "RPBE": 0.0}, "on the Al site": {"r²SCAN": 0.59, "PBEsol": 0.6, "RPBE": 0.43}}, "halfway between those": {"on the Cu site": {"r²SCAN": 0.08, "PBEsol": 0.07, "RPBE": 0.14}, "on the Al site": {"r²SCAN": 0.0, "PBEsol": 0.0, "RPBE": 0.0}}}, "series": ["The resistivity of Zn in place of an atom in conductors for wiring", "The resistivity of foreign atoms on the Cu site of CuAl2", "The resistivity of foreign atoms on the Al site of CuAl2"], "structures, in r²SCAN": {"crystal": {"primitive vectors, Å": [[0.0, 0.0, -4.8004], [3.0007, -3.0007, -2.4002], [-3.0007, -3.0007, 2.4002]], "atoms, Å": ["Cu 0 0 -1.2001", "Cu 0 0 -3.6003", "Al 0.9557 -2.045 -2.4002", "Al -0.9557 -3.9564 -2.4002", "Al -0.9557 -2.045 0", "Al 0.9557 -3.9564 -4.8004"], "supercell, in primitive vectors": [[4, -2, 2], [2, -2, -2], [0, 2, -2]]}, "Zn on the Cu site": {"place in the crystal, Å": [0.0, 0.0, -1.2], "nearest atoms, from there": ["Zn 0 0 0", "Cu 0 0 -2.385", "Cu 0 0 2.385", "Al 0.977 -2.102 -1.23", "Al -0.977 -2.102 1.23", "Al 0.977 2.102 1.23", "Al 2.102 -0.977 1.23", "Al 2.102 0.977 -1.23", "Al -0.977 2.102 -1.23", "Al -2.102 0.977 1.23", "Al -2.102 -0.977 -1.23", "Al -0.954 -2.048 -3.597", "Al -2.048 0.954 -3.597", "Al -0.954 2.048 3.597", "Al -2.048 -0.954 3.597", "Al 2.048 0.954 3.597", "Al 0.954 -2.048 3.597", "Al 2.048 -0.954 -3.597", "Al 0.954 2.048 -3.597"]}, "Zn on the Al site": {"place in the crystal, Å": [0.956, -2.045, -2.4], "nearest atoms, from there": ["Zn 0.006 0.006 0", "Cu -0.967 2.06 1.198", "Cu -0.967 2.06 -1.198", "Cu 2.06 -0.967 -1.198", "Cu 2.06 -0.967 1.198", "Al -1.897 -1.897 0", "Al 1.08 1.08 2.378", "Al 1.08 1.08 -2.378", "Al -1.909 0.005 2.394", "Al 0.005 -1.909 -2.394", "Al -1.909 0.005 -2.394", "Al 0.005 -1.909 2.394", "Al 3 1.081 0", "Al 1.081 3 0", "Al 1.098 -3.004 0", "Al -3.004 1.098 0", "Cu -0.953 -3.952 1.199", "Cu -0.953 -3.952 -1.199", "Cu -3.952 -0.953 1.199", "Cu -3.952 -0.953 -1.199", "Cu -0.955 2.044 -3.595", "Cu 2.044 -0.955 -3.595", "Cu -0.955 2.044 3.595", "Cu 2.044 -0.955 3.595", "Al 4.098 -1.915 0", "Al -1.915 4.098 0"]}}, "run_times": ["r²SCAN relaxation of the perfect crystal in our DFT code (6 atoms): 16 s on 8 vCPUs (AMD EPYC).", "r²SCAN relaxations from several starts, without symmetry, in our DFT code, 2 runs (96 atoms): 659 to 1,570 s each on 16 vCPUs (Intel Xeon, Intel Xeon 6975P-C).", "r²SCAN search for lower electronic states in our DFT code, 2 runs (96 atoms): 712 to 715 s each on 16 vCPUs (AMD EPYC 9755, Intel Xeon).", "PBEsol stresses of the perfect crystal, for its volume, in our DFT code (6 atoms): 25 s on 8 vCPUs (AMD EPYC).", "PBEsol search for lower electronic states in our DFT code, 2 runs (96 atoms): 138 to 355 s each on 16 vCPUs (AMD EPYC, Intel Xeon 6975P-C).", "RPBE stresses of the perfect crystal, for its volume, in our DFT code (6 atoms): 25 s on 8 vCPUs (AMD EPYC).", "RPBE search for lower electronic states in our DFT code, 2 runs (96 atoms): 166 to 260 s each on 16 vCPUs (AMD EPYC 9R45, Intel Xeon).", "r²SCAN relaxation in our DFT code, 2 runs (192 atoms): 117 to 431 s each on 16 vCPUs (AMD EPYC 9R45, Intel Xeon).", "r²SCAN residual resistivity in our DFT code, 6 runs (96 to 192 atoms): 137 to 349 s each on 16 vCPUs (AMD EPYC, AMD EPYC 9755, Intel Xeon, Intel Xeon 6975P-C, Intel Xeon Platinum 8488C).", "PBEsol residual resistivity in our DFT code, 2 runs (192 atoms): 141 to 166 s each on 16 vCPUs (AMD EPYC).", "RPBE residual resistivity in our DFT code, 2 runs (192 atoms): 284 to 580 s each on 16 vCPUs (Intel Xeon, Intel Xeon 6975P-C).", "LAK stresses of the perfect crystal, for its volume, in our DFT code (6 atoms): 29 s on 8 vCPUs (AMD EPYC).", "LAK residual resistivity in our DFT code, 2 runs (192 atoms): 182 to 281 s each on 16 vCPUs (AMD EPYC, AMD EPYC 9R45).", "r²SCAN single point on the perfect supercell in our DFT code, 2 runs (96 to 192 atoms): 13 to 20 s each on 16 vCPUs (AMD EPYC).", "PBEsol single point on the perfect supercell in our DFT code (192 atoms): 22 s on 16 vCPUs (AMD EPYC).", "RPBE single point on the perfect supercell in our DFT code (192 atoms): 16 s on 16 vCPUs (AMD EPYC).", "r²SCAN stresses of the perfect crystal, for its volume, in our DFT code (6 atoms): 40 s on 8 vCPUs (AMD EPYC)."]}